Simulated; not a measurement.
{"formula": "V5PdPt4", "space_group": "P4/mmm", "property": "relaxed structure and formation energy", "method": {"name": "r²SCAN", "program": "dft", "known_error": "On magnetic metals in our tests, it missed measured formation enthalpies by 0.08 eV per atom and volumes by 2% on average. Its competing phases and elements may have used any of our builds. Put on one zero, their energies agreed within 0.13 meV per atom in nine of ten, but about one magnetic run in fifty ended in another state."}, "notes": ["A learned potential took the relaxation's first steps, and DFT finished it. No distortion of lower symmetry was looked for, except any that an order of spins or orbitals brings, so the crystal may be unstable against one.", "The values with spin–orbit coupling rest on a further run, with no atom moved and the spins started along c. All the others leave it out.", "The hull is built from a list of measured and predicted phases of these elements, in the same method. Most of those were relaxed by a learned potential and then loosely by DFT, which in a few left the potential's cell as it was.", "In our tests the cohesive energies of 22 transition metals missed by 0.4 eV per atom on average, and a compound carries its elements' errors in proportion.", "The states at the Fermi level are averaged over about 0.1 eV.", "A label such as V1 counts that element's sites, in the structure's order.", "The formation energy is relative to bcc V, fcc Pd (ferromagnetic in r²SCAN, unlike the real metal; the moments lower that metal by about 10 meV per Pd atom) and fcc Pt.", "Our list of phases has no other structure of this formula, so none was compared.", "r²SCAN can give a metal moments that are too large, or that the real one lacks, and can choose the wrong order."], "structure": {"cell": {"a": 2.706, "c": 19.398}, "sites": [["V", "1a", 0, 0, 0], ["V", "2g", 0, 0, 0.1998], ["V", "2g", 0, 0, 0.3996], ["Pd", "1d", 0.5, 0.5, 0.5], ["Pt", "2h", 0.5, 0.5, 0.0999], ["Pt", "2h", 0.5, 0.5, 0.2999]], "relaxed_in": "r²SCAN", "before_relaxation": {"source": "a calculated one from the Alexandria database", "space_group": "P4/mmm", "cell": {"a": 2.704, "c": 19.556}, "sites": [["V", "1a", 0, 0, 0], ["V", "2g", 0, 0, 0.1999], ["V", "2g", 0, 0, 0.3997], ["Pd", "1d", 0.5, 0.5, 0.5], ["Pt", "2h", 0.5, 0.5, 0.1001], ["Pt", "2h", 0.5, 0.5, 0.3]]}}, "values": {"formation_energy_eV_per_atom": -0.553, "energy_above_hull_meV_per_atom": 52, "cohesive_energy_eV_per_atom": 5.57, "band_gap_eV": 0.0, "states_at_fermi_level_per_eV_per_atom": 0.74, "unenhanced_sommerfeld_coefficient_mJ_per_K2_per_mol_of_atoms": 1.75, "density_g_per_cm3": 13.34, "volume_Å3_per_atom": 14.21, "magnetic_order": "antiferromagnetic", "kind_of_order_is_decided_in_this_method": true, "net_moment_μB_per_formula_unit": 0.0, "formation_energy_with_spin_orbit_eV_per_atom": -0.55, "band_gap_with_spin_orbit_eV": 0.0, "states_at_fermi_level_with_spin_orbit_per_eV_per_atom": 0.74, "dimensions_of_bonding": 3, "is_polar": false, "nearest_neighbours_Å": {"Pd–Pd": 2.71, "Pt–Pt": 2.71, "V–V": 2.71}, "neighbours": {"V1": "4 V at 2.71 Å and 8 Pt at 2.72 Å [cuboctahedron]", "V2": "4 V at 2.71 Å and 8 Pt (4 at 2.72 and 4 at 2.73 Å) [cuboctahedron]", "V3": "4 V at 2.71 Å, 4 Pt at 2.72 Å and 4 Pd at 2.73 Å [cuboctahedron]", "Pd": "4 Pd at 2.71 Å and 8 V at 2.73 Å [cuboctahedron]", "Pt1": "4 Pt at 2.71 Å and 8 V at 2.72 Å [cuboctahedron]", "Pt2": "4 Pt at 2.71 Å and 8 V (4 at 2.72 and 4 at 2.73 Å) [cuboctahedron]"}, "shortest_distances_of_other_pairs_Å": {"Pd–Pt": 3.88}, "lowest_mixture_of_other_formulas": [{"formula": "VPt", "space_group": "Pmma", "share_of_atoms": 0.75, "formation_energy_eV_per_atom": -0.678, "structure_is_from": "the Materials Project"}, {"formula": "VPd2", "space_group": "Immm", "share_of_atoms": 0.15, "formation_energy_eV_per_atom": -0.314, "structure_is_from": "the Materials Project"}, {"formula": "V3Pt", "space_group": "Pm-3n", "share_of_atoms": 0.1, "formation_energy_eV_per_atom": -0.492, "structure_is_from": "the Materials Project"}], "energy_above_that_mixture_meV_per_atom": 52}, "run_times": {"relaxation_and_ground_state": ["The learned potential PET-OMat, first guess at the structure, which DFT may not use (10 atoms): 10 s on 4 vCPUs (AMD EPYC).", "r²SCAN single point, 16 runs (10 atoms): from 11 s (324 k-points, light settings) to 53 s (324 k-points, spin-polarised, light settings) on 4 vCPUs (AMD EPYC), summing to 6.7 min.", "r²SCAN single point, 21 runs (20 atoms, spin-polarised): from 13 s (169 k-points, light settings) to 43 s (324 k-points) on 16 vCPUs, summing to 7.7 min.", "r²SCAN relaxation, 2 runs (10 atoms, 256 k-points): 18 s (4 steps) and 23 s (5 steps) on 4 vCPUs (AMD EPYC).", "r²SCAN relaxation, 2 runs (20 atoms, spin-polarised): 24 s (128 k-points, 6 steps) and 59 s (126 k-points, 7 steps) on 16 vCPUs (AMD EPYC).", "r²SCAN single point with band energies (20 atoms, 324 k-points, bands at 111 k-points, spin-polarised): 58 s on 16 vCPUs (AMD EPYC).", "r²SCAN single point with density of states (20 atoms, 98 k-points, 784-point k-mesh for the density of states, spin-polarised): 44 s on 16 vCPUs (AMD EPYC).", "r²SCAN+SOC single point with density of states (20 atoms, 98 k-points, 784-point k-mesh for the density of states): 2.0 min on 16 vCPUs (AMD EPYC).", "Together these used 3.9 vCPU-hours."]}}